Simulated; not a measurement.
{"formula": "MnPt3Ge", "space_group": "P-1", "property": "magnetic ground state among collinear orders", "method": {"name": "r²SCAN", "program": "dft", "known_error": "On metals of V to Ni other than oxides and halides in our tests, it told rightly whether a magnet has a net moment or is an antiferromagnet in 82 of 96, made strong magnets' net moments 14% too large on average, and gave moments to 13 of 22 that have no magnetic order. Its competing phases and elements may have used any of our builds. Put on one zero, their energies agreed within 0.13 meV per atom in nine of ten, but about one magnetic run in fifty ended in another state."}, "notes": ["The moments are spins alone, and a site's is that within a sphere whose radius is about 0.4 of its atom's shortest bond.", "A label such as Pt2 counts that element's sites, in the structure's order.", "The values with spin–orbit coupling rest on a further run, with no atom moved and the spins started along c. All the others leave it out.", "Plain r²SCAN's moments in the antiferromagnetic metals that we tested were about right where the measured ones are large, but 1 to 2 μB too high where those are about 2 μB or less. Plain r²SCAN also gives moments, small or large, to many metals that have no magnetic order."], "caution": "Some of these results are doubtful; see the notes after them.", "values": {"magnetic_order": "antiferromagnetic", "kind_of_order_is_decided_in_this_method": true, "net_moment_μB_per_formula_unit": 0.0, "site_moments_μB": {"Mn": [4.12, -4.12], "Pt2": [0.04, -0.04], "Pt3": [0.08, -0.08]}, "with_spin_orbit": {"sizes_of_spin_moments_μB": {"Mn": 4.11}}, "without_it_on_the_same_k_points": {"sizes_of_spin_moments_μB": {"Mn": 4.12}}, "list_of_orders": [{"order": "the ground state's order (spins opposed in none of the Mn–Mn pairs at 3.27 Å, all at 4.61 Å and half at 5.17 Å)", "energy_meV_per_magnetic_atom": -18.3}, {"order": "spins opposed in none of the Mn–Mn pairs at 3.27 Å, none at 4.61 Å and all at 5.17 Å", "energy_meV_per_magnetic_atom": -17.6}, {"order": "spins opposed in none of the Mn–Mn pairs at 3.27 Å, all at 4.61 Å and all at 5.17 Å", "energy_meV_per_magnetic_atom": -12.7}, {"order": "spins opposed in all of the Mn–Mn pairs at 3.27 Å, all at 4.61 Å and half at 5.17 Å", "energy_meV_per_magnetic_atom": -11.7}, {"order": "parallel spins", "energy_meV_per_magnetic_atom": 0}]}, "structure": {"cell": {"a": 4.684, "b": 4.671, "c": 7.537, "alpha": 80.95, "beta": 76.14, "gamma": 74.28}, "sites": [["Mn", "2i", 0.106, 0.3005, 0.1845], ["Pt", "2i", 0.0369, 0.7658, 0.3815], ["Pt", "2i", 0.296, 0.7973, 0.0014], ["Pt", "2i", 0.4553, 0.7275, 0.6215], ["Ge", "2i", 0.4094, 0.2125, 0.7509]], "relaxed_in": "r²SCAN", "starting_structure": "a calculated one from the Alexandria database"}, "ground_state": {"method": "r²SCAN", "program": "dft", "energy_above_hull_meV_per_atom": 97}, "notes_on_the_results": {"notes": ["By their coarse meshes of k-points, the list's energies can be several meV off.", "Spins are parallel out to 3.30 Å, and opposed in all of the Mn–Mn pairs at 4.60 Å and in half at 4.68 Å. The spins form (010) layers 1.8 to 2.7 Å apart, two up and two down.", "This is the lowest state found from 16 collinear starts. The list's distances and energies, per Mn, are from rougher runs with fewer k-points, on the structure relaxed from parallel spins. With the two compared states relaxed and with the full k-points, this state lies 24 meV per Mn below parallel spins. The list leaves out further states, from −9.1 up."]}}